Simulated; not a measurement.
{"material": "amorphous SiO₂", "defect": "interstitial F", "method": "These results are calculated by density functional theory, in the hybrid HSE06 unless a key names another functional. The film is modelled by 6 periodic cells, with no surface, which were chosen from 12 for a low energy, a wide gap and few dangling bonds. First the learned potential PET-MAD-S 1.6 quenched them from the melt at about 80 K/ps, with springs to keep hot anions from pairing. r²SCAN then aged each by keeping whichever of over 100 local disturbances lowered it, and r²SCAN+rVV10 relaxed it to zero stress. Plain r²SCAN then relaxed its atoms once more. Each site is a random hollow of a cell. The film only relaxes about the defect, and isn't melted or annealed with it, so an impurity that was there during growth may be bonded otherwise. The search can move the defect by a bond or more, and to another place at each charge. Our plane-wave PAW DFT code relaxed each charge at fixed volume and spin, first in r²SCAN (500 eV) from distorted starts and from the neighbouring charges' structures, and then in HSE06 (450 eV) from the best of those, at the k-point (¼, ¼, ¼), with Γ too for the band edges. Spin–orbit coupling and zero-point motion are left out. Charged cells have Kumagai and Oba's correction, and vertical levels that of Gake et al., both in our own code, with the film's dielectric constants from perturbation theory in r²SCAN, at Γ in one to three of its cells.", "known_error": "In our tests, mostly on vacancies, H and main-group guests in oxides and nitrides, a site's thermodynamic level in HSE06 moved by 0.05 eV in VASP at the same structures (root mean square), by 0.2 in a cell four times as large, and by 0.2 with 60% more starts, which moved a mean of six sites by 0.1. Most hardly moved, and a few by 1 eV or more. Those starts moved HSE06's vertical levels by 0.4 eV, and formation energies in both HSE06 and r²SCAN by 0.2, apart from two sites in Si₃N₄. Where we compared them, HSE06's gaps of such cells lay from about 1.5 eV under measured ones (SiO₂ and AlN) to about 1 over (Nb₂O₅), so whether a level near an edge is in a real film's gap isn't settled.", "check_against_measurements": "In HSE06, eleven vertical levels in amorphous oxides were 0.9 eV from measured absorption, photoemission and detrapping energies (root mean square), which misses our bar of 0.6, though an absorption also has the attraction that these leave out. The error in a change was 1.2 eV, against 2.1 for predicting none. HSE06's thermodynamic levels in two silicate glasses failed against redox potentials in melts: under 80% of pairs were in order, and changes were worse than predicting none. A melt compensates each charge and these cells don't, and the errors follow the defect's charge, by about 1 eV for each unit.", "warnings": ["Some of these results are doubtful; see the notes after them."], "definitions": "A level is the Fermi level at which two relaxed charges are equal in energy, whatever barrier lies between them. A vertical level keeps the atoms of its first charge, and has no attraction between electron and hole. Each method's edges are its own highest filled and lowest empty levels of the same cell with nothing added. They can be tail states, and they and the film's own traps can lie on the miscoordinated atoms that a fast quench leaves. U is the level at which a charge gains an electron less that at which it loses one. It is given only at sites where every carrier is on or beside the defect, so its mean needn't be the difference of the mean levels. A carrier counts as spread if under about half of it lies in a sphere of 15 atoms' volume. So small a cell can't hold a shallow, hydrogen-like state. A state with no unpaired electron is spin-restricted. Each method has its own state of each charge, which is the lowest that it found, except that one with a spread carrier has to be 0.7 eV lower to count, and one with a carrier trapped elsewhere 0.5 eV. Charges that weren't tried can be lower, as the film itself can trap further carriers. A bond is any contact within 0.45 Å of the covalent radii's sum that no third atom bridges at over 80°. Formation energies have the Fermi level at the method's own valence edge, and exchange atoms with F₂ molecules. They leave out what the glass itself gained, where undoing the defect shows a gain. An atom's spin or share is that in its Voronoi cell.", "charges_tried": ["0", "−1"], "site": "1 of 6", "place_angstrom": [4.12, 4.74, 6.93], "the_host_cells_atoms_by_number_of_bonds_in_r2scan": {"O": {"2": 72}, "Si": {"4": 36}}, "structure_before_relaxing_made_from_the_r2scan_host": {"lattice_angstrom": [[11.376, -0.183, 0.083], [-0.183, 11.779, 0.377], [0.083, 0.377, 11.96]], "positions_angstrom": {"O1": [1.97, 9.82, 11.91], "O2": [2.3, 9.64, 4.19], "O3": [10.48, 2.21, 10.49], "O4": [1.3, 4.61, 3.98], "O5": [5.87, 3.27, 6.01], "O6": [4.55, 8.43, 3.78], "O7": [4.61, 11.02, 4.01], "O8": [11.03, 9.3, 10.87], "O9": [1.16, 7.24, 3.78], "O10": [1.61, 10.75, 9.49], "O11": [3.93, 6.27, 11.7], "O12": [4.97, 10.13, 6.44], "O13": [10.45, 5.49, 7.13], "O14": [9.49, 6.19, 12.12], "O15": [6.29, 6.56, 4.25], "O16": [8.74, 8.62, 4.32], "O17": [3.85, 6.69, 9.14], "O18": [0.23, 9.35, 2.57], "O19": [5.28, 1.68, 1.22], "O20": [6.49, 10.69, 10.13], "O21": [9.2, 9.83, 6.56], "O22": [8.81, 4.47, 2.39], "O23": [4.32, 10.02, 8.95], "O24": [0.41, 2.1, 4.07], "O25": [6.4, 5.69, 6.76], "O26": [2.71, 11.08, 7.15], "O27": [5.01, 6.68, 1.91], "O28": [6.47, 3.86, 8.61], "O29": [10.86, 10.85, 0.69], "O30": [0.01, 9.15, 5.22], "O31": [6.12, 5.9, 10.27], "O32": [1.33, 6.48, 8.06], "O33": [1.57, 1.25, 7.79], "O34": [4.58, 4.18, 1.63], "O35": [8.68, 10.7, 11.4], "O36": [2.53, 0.57, 12.23], "O37": [7.26, 2.81, 3.79], "O38": [0.4, 1.68, 1.44], "O39": [8.39, 0.94, 9.36], "O40": [8.34, 3.88, 6.79], "O41": [9.13, 7.06, 2.36], "O42": [0.98, 3.34, 6.29], "O43": [11.14, 4.56, 11.08], "O44": [3.51, 9.99, 1.9], "O45": [5.22, 8.38, 10.73], "O46": [10.27, 3.97, 5.01], "O47": [10.62, 11.44, 3.35], "O48": [2.98, 8.46, 7.41], "O49": [6.85, 8.41, 2.46], "O50": [8.49, 4.7, 10.19], "O51": [8.59, 6.02, 5.35], "O52": [1.84, 8.19, 9.87], "O53": [10.85, 8.11, 7.69], "O54": [10.34, 6.46, 9.56], "O55": [6.0, 0.86, 5.24], "O56": [10.48, 1.89, 7.87], "O57": [2.49, 5.82, 1.98], "O58": [6.36, 3.37, 11.1], "O59": [7.77, 2.43, 1.17], "O60": [2.82, 2.29, 1.79], "O61": [9.56, 1.97, 2.91], "O62": [0.11, 10.85, 7.28], "O63": [9.08, 9.69, 2.03], "O64": [10.58, 11.65, 9.97], "O65": [0.95, 3.55, 8.92], "O66": [7.04, 0.82, 11.59], "O67": [11.23, 5.51, 2.11], "O68": [4.67, 2.54, 3.69], "O69": [4.29, 10.86, 11.42], "O70": [7.08, 10.49, 5.05], "O71": [1.66, 2.88, 11.32], "O72": [7.17, 8.11, 6.27], "Si73": [8.43, 8.43, 2.76], "Si74": [10.99, 1.27, 2.9], "Si75": [2.52, 7.44, 8.6], "Si76": [9.83, 5.47, 10.72], "Si77": [10.29, 10.69, 11.25], "Si78": [1.83, 1.63, 0.7], "Si79": [5.08, 9.95, 10.34], "Si80": [6.75, 4.14, 7.05], "Si81": [5.96, 2.37, 4.67], "Si82": [9.43, 4.84, 6.08], "Si83": [3.73, 9.78, 3.46], "Si84": [5.6, 11.08, 5.29], "Si85": [8.33, 2.94, 2.59], "Si86": [7.11, 6.62, 5.65], "Si87": [11.09, 6.58, 8.14], "Si88": [2.96, 10.51, 0.49], "Si89": [1.41, 11.43, 8.04], "Si90": [4.35, 2.66, 2.11], "Si91": [10.75, 9.39, 6.72], "Si92": [0.4, 3.38, 10.44], "Si93": [3.75, 9.9, 7.46], "Si94": [4.8, 6.82, 10.46], "Si95": [0.4, 3.55, 4.8], "Si96": [1.25, 9.54, 10.5], "Si97": [0.92, 8.83, 3.95], "Si98": [9.98, 1.26, 9.28], "Si99": [6.57, 1.88, 0.26], "Si100": [9.66, 5.68, 1.75], "Si101": [1.19, 5.85, 2.94], "Si102": [0.66, 2.57, 7.66], "Si103": [8.03, 9.31, 5.59], "Si104": [5.67, 7.51, 3.1], "Si105": [7.53, 11.69, 10.82], "Si106": [10.56, 10.31, 2.19], "Si107": [3.94, 5.63, 1.33], "Si108": [6.88, 4.48, 10.05], "F109": [4.12, 4.74, 6.93]}}, "gap_in_hse06_ev": 7.56, "gap_in_r2scan_ev": 6.42, "levels": [{"charges": "0/−1", "above_valence_edge_in_hse06_ev": 2.66, "below_conduction_edge_in_hse06_ev": 4.91, "above_valence_edge_in_r2scan_ev": 1.83, "notes_on_hse06": ["Here the spin changes on the atoms beside the F, and hardly on the F itself."]}], "vertical_levels": [{"from_charge": "0", "to_charge": "−1", "above_valence_edge_in_hse06_ev": 5.41, "below_conduction_edge_in_hse06_ev": 2.16}, {"from_charge": "−1", "to_charge": "0", "above_valence_edge_in_hse06_ev": 0.96, "below_conduction_edge_in_hse06_ev": 6.6}], "states_in_hse06": [{"charge": "0", "unpaired_electrons": 1, "carriers": "on or beside the defect", "lowest_of_the_charges_tried_at_fermi_levels": "below 2.66 eV", "formation_energy_in_hse06_ev": -0.14, "formation_energy_in_r2scan_ev": -0.35, "bonds_of_the_added_F": "Si at 1.58 Å", "atoms_with_most_spin": [{"atom": "O68", "spin": 0.91, "from_the_added_atom_angstrom": 2.5, "bonds": "Si at 1.65 Å"}], "other_minima": [{"uncorrected_energy_over_this_in_hse06_ev": -0.41, "unpaired_electrons": 1, "carriers": "some trapped elsewhere in the film"}], "unpaired_electrons_tried_in_either_method": [1], "starts": {"HSE06": 2, "r²SCAN": 25}, "largest_force_ev_per_angstrom": 0.028, "relaxed_positions_of_atoms_that_moved_over_0.15_angstrom": {"O1": [2.05, 9.71, 11.82], "O3": [9.92, 2.43, 10.15], "O5": [6.86, 2.91, 6.22], "O6": [4.41, 8.37, 3.72], "O12": [5.06, 10.31, 6.57], "O13": [10.59, 6.07, 6.7], "O14": [9.75, 6.5, 12.0], "O15": [6.08, 6.5, 4.31], "O18": [0.16, 9.48, 2.69], "O20": [6.55, 10.48, 10.11], "O21": [9.16, 9.71, 6.65], "O22": [8.77, 4.49, 1.99], "O23": [4.25, 10.13, 9.03], "O24": [0.37, 2.1, 4.24], "O25": [6.39, 5.45, 6.74], "O28": [6.69, 3.79, 8.74], "O32": [1.41, 6.54, 7.9], "O36": [2.61, 0.47, 11.91], "O37": [7.89, 2.6, 3.74], "O38": [1.16, 1.36, 1.84], "O39": [8.32, 0.65, 9.06], "O40": [8.76, 4.33, 7.25], "O44": [3.35, 10.06, 1.96], "O47": [10.43, 11.62, 3.34], "O48": [3.17, 8.47, 7.4], "O50": [8.48, 4.95, 10.32], "O51": [8.43, 5.84, 5.17], "O53": [11.05, 8.35, 7.89], "O54": [10.44, 6.36, 9.36], "O55": [6.23, 0.82, 4.98], "O56": [10.48, 1.73, 7.69], "O58": [6.51, 3.44, 11.26], "O59": [7.98, 2.09, 1.16], "O60": [3.01, 2.57, 0.49], "O61": [10.19, 2.38, 2.36], "O62": [0.05, 11.03, 7.22], "O64": [10.62, 11.84, 10.09], "O65": [0.75, 3.48, 8.94], "O66": [7.01, 0.82, 11.36], "O68": [3.46, 2.06, 3.0], "O69": [4.45, 10.69, 11.57], "O70": [7.1, 10.3, 5.06], "O71": [0.86, 2.35, 11.29], "O72": [7.17, 7.93, 6.3], "Si74": [11.27, 1.32, 2.9], "Si76": [9.9, 5.6, 10.67], "Si78": [1.84, 1.47, 0.39], "Si80": [7.15, 4.1, 7.24], "Si81": [6.65, 2.34, 4.74], "Si82": [9.54, 5.06, 6.04], "Si85": [8.68, 2.91, 2.35], "Si86": [6.99, 6.46, 5.63], "Si87": [11.21, 6.75, 8.01], "Si90": [4.17, 2.64, 1.62], "Si92": [-0.02, 3.29, 10.35], "Si98": [9.83, 1.21, 9.08], "Si100": [9.7, 5.77, 1.62], "Si103": [8.04, 9.14, 5.64], "Si105": [7.53, 11.59, 10.69], "Si106": [10.47, 10.4, 2.27], "F109": [5.42, 3.11, 4.11]}}, {"charge": "−1", "unpaired_electrons": 0, "lowest_of_the_charges_tried_at_fermi_levels": "above 2.66 eV", "formation_energy_in_hse06_ev": 2.52, "formation_energy_in_r2scan_ev": 1.47, "correction_included_in_hse06_ev": 0.37, "bonds_of_the_added_F": "Si at 1.62 Å", "unpaired_electrons_tried_in_either_method": [0], "starts": {"HSE06": 1, "r²SCAN": 18}, "largest_force_ev_per_angstrom": 0.032, "relaxed_positions_of_atoms_that_moved_over_0.15_angstrom": {"O3": [10.32, 2.35, 10.41], "O4": [1.38, 4.67, 4.12], "O5": [5.95, 3.53, 5.59], "O9": [1.27, 7.33, 3.98], "O11": [3.81, 6.39, 11.76], "O12": [4.9, 10.28, 6.41], "O13": [10.36, 5.33, 7.22], "O14": [9.99, 6.54, 12.23], "O19": [5.34, 1.79, 1.01], "O22": [8.94, 4.43, 2.12], "O25": [6.22, 5.61, 6.78], "O26": [2.57, 10.99, 7.14], "O28": [7.3, 4.48, 8.61], "O30": [0.04, 9.31, 5.29], "O31": [6.06, 5.95, 10.44], "O37": [7.24, 2.79, 3.44], "O39": [8.4, 0.83, 9.26], "O40": [8.24, 3.66, 6.58], "O41": [9.0, 7.0, 2.48], "O50": [8.54, 5.01, 10.79], "O51": [8.51, 5.99, 5.49], "O53": [10.78, 7.97, 7.59], "O55": [6.07, 0.95, 5.1], "O57": [2.53, 5.91, 2.13], "O58": [6.47, 3.39, 10.88], "O59": [7.9, 2.38, 0.93], "O60": [2.86, 2.32, 1.57], "O62": [0.01, 10.76, 7.5], "O64": [10.63, 11.76, 10.11], "O67": [11.27, 5.63, 2.4], "O68": [4.67, 2.47, 3.5], "O71": [1.56, 2.72, 11.21], "Si76": [10.01, 5.63, 10.9], "Si80": [6.66, 4.0, 7.09], "Si81": [5.99, 2.45, 4.45], "Si82": [9.32, 4.73, 6.11], "Si85": [8.39, 2.93, 2.35], "Si86": [6.99, 6.53, 5.75], "Si90": [4.38, 2.7, 1.94], "Si99": [6.63, 1.92, 0.06], "Si100": [9.78, 5.77, 1.83], "Si101": [1.27, 5.95, 3.13], "Si108": [7.08, 4.71, 10.14], "F109": [5.72, 2.92, 7.84]}}], "notes_on_the_results": {"warnings": ["HSE06 often shares a hole between two O in silica, as at five of our six sites of Al there, where spin resonance finds it on one."]}}